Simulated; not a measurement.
{"formula": "RbCuFeBr5", "space_group": "P1", "property": "Bader charges", "method": {"name": "r²SCAN+U+rVV10 (U = 2.5 eV on Fe), with Bader's analysis of the density", "program": "our DFT code", "known_error": "In our tests on over 100 crystals, our DFT code's and VASP's mean charges of an element differed by 0.01 e in the median, and by about 0.3 e at most, in perchlorates, where our DFT code's match a calculation with all the electrons."}, "notes": ["Sites are numbered by element in the order of the structure's list, and are given only where an element's atoms differ by 0.05 e or more.", "A Bader charge is not an oxidation state: in a salt it's usually smaller, and in an alloy it also counts how the atoms share the space.", "Our own script averages the atoms' charges, and gives any maximum of the density on a bond between two like atoms of a non-metal or metalloid to those atoms.", "The remaining notes are on the crystal's structure and ground state.", "r²SCAN binds monovalent Cu in halides too weakly against divalent Cu and the metal, by 0.3 to 0.5 eV for each Cu atom in our tests against measurement. So it makes the real CuCl, CuBr and CuI unstable, and halides with less Cu too stable.", "r²SCAN+U+rVV10 can choose the wrong magnetic order, or give one to a crystal that really has none."], "caution": "The crystal's structure or ground state is in some doubt; see the notes after the results.", "values": {"mean_charges_e": {"Rb": 0.86, "Cu": 0.82, "Fe": 1.23, "Br": -0.58}, "charges_of_unlike_sites_e": {"Br1": -0.64, "Br2": -0.66, "Br3": -0.54, "Br4": -0.66, "Br5": -0.47, "Br6": -0.55, "Br7": -0.57, "Br8": -0.47, "Br9": -0.68, "Br10": -0.57}, "mean_basin_volumes_Å3": {"Rb": 28.2, "Cu": 12.7, "Fe": 14.2, "Br": 36.8}}, "structure": {"cell": {"a": 7.498, "b": 7.697, "c": 8.996, "alpha": 100.19, "beta": 101.32, "gamma": 104.37}, "sites": [["Rb", "1a", 0, 0, 0], ["Rb", "1a", 0.3085, 0.7212, 0.4712], ["Cu", "1a", 0.6454, 0.3535, 0.7344], ["Cu", "1a", 0.6587, 0.3672, 0.2349], ["Fe", "1a", 0.3467, 0.6574, 0.9691], ["Fe", "1a", 0.9675, 0.0638, 0.502], ["Br", "1a", 0.0598, 0.6034, 0.771], ["Br", "1a", 0.2557, 0.1222, 0.704], ["Br", "1a", 0.3564, 0.4211, 0.1193], ["Br", "1a", 0.4245, 0.9403, 0.1654], ["Br", "1a", 0.5468, 0.3886, 0.4701], ["Br", "1a", 0.5877, 0.6519, 0.822], ["Br", "1a", 0.7196, 0.0628, 0.6466], ["Br", "1a", 0.7669, 0.3321, 0.9988], ["Br", "1a", 0.8848, 0.7793, 0.3016], ["Br", "1a", 0.9589, 0.305, 0.3519]], "relaxed_in": "r²SCAN+U+rVV10 (U = 2.5 eV on Fe)", "starting_structure": "a calculated one from the Alexandria database"}, "ground_state": {"method": "r²SCAN+U+rVV10", "program": "our DFT code", "energy_above_hull_meV_per_atom": 53, "magnetic_order": "antiferromagnetic", "kind_of_order_is_decided_in_this_method": false}, "notes_on_the_results": {"notes": ["The remaining notes are on the crystal's structure and ground state.", "The crystal's relaxation began in space group C2/c with 16 atoms in the primitive cell, and didn't keep that symmetry.", "The crystal has moments on Cu, which has no U, and in our tests on such compounds the gap in r²SCAN+U+rVV10 was typically a third of HSE06's."]}, "run_times": {"this_property": ["Our DFT code, r²SCAN+U+rVV10 single point with Bader charges (32 atoms, 48 k-points, spin-polarised): 5.8 min on 16 vCPUs (Intel Xeon)."]}}